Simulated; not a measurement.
{"formula": "Ba3Rh3In", "space_group": "Cmcm", "property": "relaxed structure and formation energy", "method": {"name": "r²SCAN", "program": "dft", "known_error": "On alloys and other crystals with few anions or none in our tests, it missed measured formation enthalpies by 0.05 eV per atom and volumes by 1.5% on average. Its competing phases and elements may have used any of our builds. Put on one zero, their energies agreed within 0.13 meV per atom in nine of ten, but about one magnetic run in fifty ended in another state."}, "notes": ["A learned potential took the relaxation's first steps, and DFT finished it. No distortion of lower symmetry was looked for, except any that an order of spins or orbitals brings, so the crystal may be unstable against one.", "The hull is built from a list of measured and predicted phases of these elements, in the same method. Most of those were relaxed by a learned potential and then loosely by DFT, which in a few left the potential's cell as it was.", "In our tests the cohesive energies of 22 transition metals missed by 0.4 eV per atom on average, and a compound carries its elements' errors in proportion.", "The states at the Fermi level are averaged over about 0.1 eV.", "A label such as Ba1 counts that element's sites, in the structure's order.", "The formation energy is relative to bcc Ba, fcc Rh and tetragonal In.", "Our list of phases has no other structure of this formula, so none was compared."], "structure": {"cell": {"a": 4.526, "b": 11.669, "c": 14.557}, "sites": [["Ba", "4c", 0, -0.0022, 0.25], ["Ba", "8f", 0, 0.2824, 0.6093], ["Rh", "4c", 0, 0.3205, 0.25], ["Rh", "8f", 0, 0.4313, 0.0881], ["In", "4a", 0, 0, 0]], "relaxed_in": "r²SCAN", "before_relaxation": {"source": "a calculated one from the Alexandria database", "space_group": "Cmcm", "cell": {"a": 4.575, "b": 11.772, "c": 14.668}, "sites": [["Ba", "4c", 0, 0.0011, 0.25], ["Ba", "8f", 0, 0.282, 0.6085], ["Rh", "4c", 0, 0.319, 0.25], ["Rh", "8f", 0, 0.43, 0.0889], ["In", "4a", 0, 0, 0]]}}, "values": {"formation_energy_eV_per_atom": -0.355, "energy_above_hull_meV_per_atom": 7, "cohesive_energy_eV_per_atom": 3.9, "band_gap_eV": 0.0, "states_at_fermi_level_per_eV_per_atom": 0.52, "unenhanced_sommerfeld_coefficient_mJ_per_K2_per_mol_of_atoms": 1.22, "density_g_per_cm3": 7.22, "volume_Å3_per_atom": 27.46, "magnetic_order": "none", "dimensions_of_bonding": 3, "is_polar": false, "nearest_neighbours_Å": {"Rh–Rh": 2.69, "Rh–In": 2.72, "Ba–Rh": 3.07}, "neighbours": {"Ba1": "7 Rh (2 at 3.07, 4 at 3.36 and 1 at 3.77 Å), 2 In at 3.64 Å and 6 Ba (2 at 3.86 and 4 at 3.99 Å)", "Ba2": "6 Rh at 3.28 to 3.38 Å, 3 In (1 at 3.66 and 2 at 3.75 Å) and 6 Ba at 3.86 to 4.10 Å", "Rh1": "2 Rh at 2.69 Å (122° apart) and 7 Ba (2 at 3.07, 4 at 3.28 and 1 at 3.77 Å)", "Rh2": "2 Rh at 2.69 and 3.03 Å, 2 In at 2.72 Å and 6 Ba (1 at 3.35, 3 at 3.36 and 2 at 3.38 Å)", "In": "4 Rh at 2.72 Å and 8 Ba (2 at 3.64, 2 at 3.66 and 4 at 3.75 Å) [icosahedron]"}, "lowest_mixture_of_other_formulas": [{"formula": "Ba2Rh2In", "space_group": "C2/c", "share_of_atoms": 0.714, "formation_energy_eV_per_atom": -0.418, "structure_is_from": "OQMD"}, {"formula": "BaRh", "space_group": "R-3m", "share_of_atoms": 0.286, "formation_energy_eV_per_atom": -0.223, "structure_is_from": "Alexandria"}], "energy_above_that_mixture_meV_per_atom": 7}, "notes_on_the_results": {"notes": ["The relaxed crystal is itself among the listed phases, one from Alexandria.", "No lower state came from starting with parallel or opposed spins."]}, "run_times": {"relaxation_and_ground_state": ["The learned potential PET-MAD, first guess at the structure, which DFT may not use (14 atoms): 14 s on 4 vCPUs (AMD EPYC).", "r²SCAN single point, 2 runs (14 atoms): 20 s (96 k-points, light settings) and 24 s (24 k-points, spin-polarised) on 4 vCPUs (AMD EPYC).", "r²SCAN single point, 9 runs: from 12 s (14 atoms, 288 k-points) to 21 s (28 atoms, 48 k-points, spin-polarised, light settings) on 16 vCPUs (AMD EPYC), summing to 2.5 min.", "r²SCAN relaxation (14 atoms, 120 k-points, 7 steps): 22 s on 16 vCPUs (AMD EPYC).", "r²SCAN single point with band energies (14 atoms, 180 k-points, bands at 124 k-points): 27 s on 16 vCPUs (AMD EPYC).", "Together these used 56 vCPU-minutes."]}}